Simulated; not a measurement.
{"formula": "LiInCr4O8", "space_group": "F-43m", "property": "altermagnetism and spin splitting", "method": {"name": "r²SCAN+U (U = 1 eV on Cr)", "program": "dft", "known_error": "Its classing of a given order agreed with a second analysis for all 137 antiferromagnets in our tests, so it is as sure as the calculated order and structure."}, "notes": ["These values belong to the calculated collinear order, which may well not be the real one, and another order would have others.", "The remaining notes are on the crystal's structure and ground state.", "In our tests on oxides, the gap in r²SCAN with a U missed measured ones by 0.5 eV on average, and was about as often too wide as too narrow.", "r²SCAN+U can choose the wrong magnetic order, or give one to a crystal that really has none."], "caution": "The crystal's structure or ground state is in some doubt; see the notes after the results.", "values": {"is_altermagnet": false, "largest_spin_moment_within_a_sphere_μB": 2.42, "best_other_order_less_best_altermagnet_meV_per_magnetic_atom": -1.9}, "structure": {"cell": {"a": 8.432}, "sites": [["Li", "4a", 0, 0, 0], ["In", "4c", 0.25, 0.25, 0.25], ["Cr", "16e", 0.6285, 0.6285, 0.6285], ["O", "16e", 0.3896, 0.3896, 0.3896], ["O", "16e", 0.8623, 0.8623, 0.8623]], "relaxed_in": "r²SCAN+U (U = 1 eV on Cr)", "starting_structure": "a calculated one, made by putting other elements into a structure from the Materials Project or the Crystallography Open Database and relaxing it with the learned potential PET-OMat"}, "ground_state": {"method": "r²SCAN+U", "program": "dft", "energy_above_hull_meV_per_atom": 0, "magnetic_order": "antiferromagnetic"}, "notes_on_the_results": {"notes": ["In the calculated order, spins are opposed in 2/3 of the Cr–Cr pairs at 2.90 Å and in 2/3 at 3.06 Å. The real crystal's pattern can be another.", "It isn't an altermagnet, since a translation takes one spin's atoms to the other's, which makes the two spins' bands the same at every k-point. Of the orders that were searched, the best altermagnet lies 1.9 meV per Cr higher. That compares the best order of each sort on the structure and k-points of the search's rougher runs, and so leaves out what each gains by relaxing.", "The remaining notes are on the crystal's structure and ground state.", "In its magnetic order, a distortion strains the crystal by up to 0.5% and shifts atoms by up to 0.02 Å, which is averaged out in the structure that is given."]}}